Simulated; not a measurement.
{"formula": "La2ZnHfO6", "space_group": "R-3", "property": "electric field gradients and quadrupole couplings", "method": {"name": "r²SCAN", "program": "dft", "known_error": "In our tests on 74 crystals, 83 quadrupole couplings of various elements lay typically 10% from the measured ones, and within 25% four times in five, though small ones can be far off."}, "notes": ["The gradients are for atoms at rest. Vzz is the tensor's principal value of largest size. A coupling is the size of eQVzz/h, for the isotope's tabulated quadrupole moment Q (Stone, IAEA, INDC(NDS)-0833, 2021).", "Spin–orbit coupling is left out, which can move the gradients at and beside Hf. In our tests it moved some heavy elements' by next to nothing, and Bi's in Bi₂Se₃ by over half.", "The remaining notes are on the crystal's structure and ground state.", "The gap in r²SCAN is typically 20 to 30% too narrow, by our tests."], "caution": "Some of these results are doubtful; see the notes after them.", "values": {"sites": {"La": {"Vzz_1e21_V_per_m2": 16.9, "asymmetry": 0.0, "Vzz_axis": "along c", "isotope": "139La", "quadrupole_coupling_size_MHz": 84.2, "highest_NQR_line_MHz": 18.0}, "Zn": {"Vzz_1e21_V_per_m2": 1.39, "asymmetry": 0.0, "isotope": "67Zn", "quadrupole_coupling_size_MHz": 4.1, "highest_NQR_line_MHz": 1.23}, "Hf": {"Vzz_1e21_V_per_m2": 9.92, "asymmetry": 0.0, "isotope": "177Hf", "quadrupole_coupling_size_MHz": 808, "highest_NQR_line_MHz": 173}, "O": {"Vzz_1e21_V_per_m2": -1.92, "asymmetry": 0.83, "isotope": "17O", "quadrupole_coupling_size_MHz": 1.19, "highest_NQR_line_MHz": 0.323}}}, "structure": {"cell": {"a": 5.762, "c": 13.77}, "sites": [["La", "6c", 0, 0, 0.2475], ["Zn", "3a", 0, 0, 0], ["Hf", "3b", 0, 0, 0.5], ["O", "18f", 0.0039, 0.4127, 0.2495]], "relaxed_in": "r²SCAN", "starting_structure": "a calculated one from the Alexandria database"}, "ground_state": {"method": "r²SCAN", "program": "dft", "energy_above_hull_meV_per_atom": 50, "magnetic_order": "none"}, "notes_on_the_results": {"notes": ["Where the asymmetry is near 1, Vzz's sign and axis say little."]}, "run_times": {"this_property": ["r²SCAN single point with electric field gradients (10 atoms, 7×7×7 k-mesh): 14 s on 4 vCPUs (AMD EPYC)."]}}